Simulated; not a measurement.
{"material": "amorphous Hf₅₅Al₄₅ oxide", "family": "optical oxide films and glasses", "design": {"base": "Hf", "second": "Al", "second_percent": 45, "third": null, "third_percent": 0, "fourth": null, "fourth_percent": 0}, "nominal_atomic_percent": {"Al": 16.22, "Hf": 19.82, "O": 63.96}, "method": "One cell of this glass, which learned potentials quenched from the melt and DFT then relaxed. One cell's values scatter about the glass's. Springs kept the hot anions from pairing. So fast a quench leaves more disorder than a real glass has, and the composition may really crystallise or unmix. VASP then calculated the cells in r²SCAN+rVV10 at one k-point, without spin. A cell counts as relaxed if no force is over 0.15 eV/Å. A learned potential proposes how the ions follow a strain or a field, and directions in which it slides are pinned. That can leave one cell's modulus a fifth too high. The moduli are Voigt's averages, an upper bound. Neighbours are counted within 1.32 times the cation's usual distance to its three nearest anions, and their means are over the cations. The mean bond length averages each kind of bond's median. The formation energy is from the elements' crystals and molecules, whose runs had their own cutoff and k-meshes, with no correction. The electrons' responses are plain r²SCAN's. The spectrum is of independent electrons on a finer mesh, with the empty bands raised by HSE06's shift. Tauc's line is fitted where α is 30,000 to 200,000 per cm, and no gap is given where it ends well below the cells' lowest transitions. The index is at 633 nm, from ε∞ in a finite field, with that spectrum's dispersion.", "check_against_measurements": {"summary": "Against measurements on dense films and bulk glasses of oxides and oxynitrides, this method's mean error, and its root-mean-square error in a change, were: density 1% low and 5% (45 cases); Young's modulus 18% low and 21% (29 cases); index 1% high and 3% (34 cases); dielectric constant κ 3% low and 37% (76 cases); Tauc gap 13% low and 23% (31 cases, and 1 with no value). Over amorphous materials of all sorts, they were 1% high and 2% for 50 bond lengths, and 1% high and 13% for 53 coordination numbers. No formation energy or thermal conductivity was compared.", "properties": {"density": {"bar": "met", "least_change_taken_as_resolved": "12%"}, "Young's modulus": {"bar": "missed, with an error in a change of 21% (23% among films), against a bar of 11% and 64% for predicting no change", "least_change_taken_as_resolved": "26%"}, "refractive index": {"bar": "missed, with an error in a change of 4.1% among films, against a bar of 3.5% and 19% for predicting no change", "least_change_taken_as_resolved": "7%"}, "dielectric constant κ": {"bar": "missed, with an error in a change of 37% (45% among films), against a bar of 15% and 90% for predicting no change", "least_change_taken_as_resolved": "57%"}, "Tauc gap": {"bar": "missed, with an error in a change of 23%, against a bar of 9% and 39% for predicting no change", "least_change_taken_as_resolved": "26%"}, "mean bond length": {"bar": "missed, with an error in a change of 2.7% among films, against a bar of 2% and 22% for predicting no change", "least_change_taken_as_resolved": "4%"}, "mean coordination number": {"bar": "missed, with an error in a change of 13% (15% among films), against a bar of 10% and 69% for predicting no change", "least_change_taken_as_resolved": "17%"}}}, "atoms_in_the_cell": {"Al": 16, "Hf": 19, "O": 62}, "density_g_per_cm3": 7.297, "youngs_modulus_gpa": 175.206, "mean_coordination": 5.714, "mean_bond_length_angstrom": 1.999, "formation_energy_ev_per_atom": -3.507, "bulk_modulus_gpa": 162.11, "shear_modulus_gpa": 66.373, "failures": [], "structure_from_the_learned_potential": {"cubic_cell_side_angstrom": 10.324, "positions_angstrom": {"Al": [[5.332, 7.816, 5.796], [9.213, 9.659, 3.46], [8.003, 3.002, 6.342], [1.957, 2.885, 2.141], [9.129, 4.707, 0.978], [8.291, 7.604, 5.04], [1.2, 0.926, 4.412], [0.195, 1.705, 8.864], [0.46, 3.554, 6.059], [7.0, 8.914, 0.504], [4.806, 1.721, 2.06], [4.414, 5.145, 7.409], [8.984, 1.336, 1.123], [5.943, 5.203, 10.136], [8.638, 3.856, 8.784], [3.731, 9.272, 3.192]], "Hf": [[1.696, 9.032, 7.924], [7.341, 6.871, 8.421], [6.845, 1.471, 9.302], [10.19, 7.975, 0.228], [5.989, 6.689, 3.036], [4.063, 7.929, 0.123], [5.008, 3.647, 4.412], [2.714, 6.638, 4.929], [1.592, 0.043, 1.447], [3.3, 2.008, 6.793], [6.282, 0.54, 4.505], [3.081, 5.352, 1.931], [1.496, 5.146, 9.363], [0.054, 6.025, 3.434], [4.993, 9.75, 7.878], [7.964, 3.432, 3.432], [3.693, 2.795, 9.878], [8.766, 10.153, 6.58], [10.295, 6.37, 6.785]], "O": [[1.621, 2.238, 5.581], [6.049, 7.961, 7.455], [4.039, 3.889, 6.246], [2.178, 3.823, 0.57], [7.198, 3.058, 7.961], [7.792, 9.369, 4.777], [3.968, 5.377, 3.906], [10.184, 9.321, 1.803], [9.341, 3.375, 4.985], [9.463, 7.895, 3.702], [9.155, 6.053, 5.193], [2.566, 6.473, 0.209], [2.007, 2.156, 8.558], [5.482, 9.473, 9.931], [7.679, 4.857, 10.191], [3.683, 3.028, 2.824], [3.551, 8.354, 8.516], [6.63, 6.988, 4.944], [0.053, 0.084, 7.881], [0.339, 1.21, 0.312], [4.453, 6.86, 1.827], [0.96, 1.632, 2.809], [1.331, 4.447, 2.735], [5.496, 2.068, 0.436], [10.216, 6.247, 1.119], [8.658, 5.46, 7.79], [1.151, 5.344, 5.167], [2.269, 10.058, 3.674], [6.191, 2.25, 3.228], [6.825, 3.824, 5.284], [8.81, 3.04, 1.622], [6.3, 4.735, 2.944], [8.77, 8.044, 6.815], [7.11, 0.047, 7.917], [10.095, 4.231, 9.816], [0.976, 4.73, 7.426], [4.148, 6.575, 6.406], [4.322, 7.961, 4.218], [3.072, 1.488, 1.066], [8.32, 8.073, 9.819], [1.937, 6.929, 3.1], [3.236, 9.098, 1.503], [4.599, 4.458, 0.588], [5.872, 5.339, 8.333], [3.009, 10.306, 7.043], [5.982, 6.999, 10.139], [7.719, 0.222, 0.435], [10.145, 0.005, 4.969], [1.429, 9.191, 9.981], [0.591, 7.088, 8.733], [4.721, 1.562, 8.336], [1.48, 7.777, 6.308], [9.702, 2.773, 7.384], [4.684, 1.703, 5.277], [5.013, 0.118, 2.899], [3.327, 4.493, 8.637], [8.491, 0.838, 2.868], [6.959, 8.12, 2.082], [8.718, 5.181, 2.698], [8.741, 2.111, 9.569], [5.326, 9.62, 5.841], [7.704, 1.364, 5.736]]}}, "structure_relaxed_by_dft": {"cubic_cell_side_angstrom": 10.309, "positions_angstrom": {"Al": [[5.333, 7.799, 5.789], [9.203, 9.624, 3.461], [7.992, 3.002, 6.333], [1.942, 2.87, 2.13], [9.12, 4.691, 0.974], [8.282, 7.579, 5.047], [1.195, 0.919, 4.412], [0.188, 1.706, 8.862], [0.462, 3.541, 6.057], [6.988, 8.898, 0.495], [4.803, 1.732, 2.059], [4.404, 5.147, 7.402], [8.957, 1.333, 1.134], [5.939, 5.204, 10.129], [8.617, 3.84, 8.771], [3.739, 9.269, 3.186]], "Hf": [[1.698, 9.023, 7.912], [7.346, 6.861, 8.404], [6.826, 1.455, 9.288], [10.182, 7.961, 0.227], [5.97, 6.698, 3.035], [4.061, 7.919, 0.121], [4.992, 3.654, 4.403], [2.7, 6.657, 4.913], [1.595, 0.036, 1.448], [3.309, 2.01, 6.77], [6.3, 0.537, 4.478], [3.078, 5.334, 1.927], [1.486, 5.137, 9.359], [0.055, 6.001, 3.43], [4.979, 9.734, 7.848], [7.935, 3.47, 3.435], [3.685, 2.786, 9.858], [8.75, 10.139, 6.584], [10.293, 6.358, 6.778]], "O": [[1.62, 2.227, 5.576], [6.039, 7.949, 7.447], [4.039, 3.892, 6.239], [2.168, 3.817, 0.568], [7.177, 3.047, 7.949], [7.785, 9.342, 4.793], [3.943, 5.373, 3.9], [10.176, 9.288, 1.81], [9.336, 3.385, 4.976], [9.45, 7.869, 3.706], [9.146, 6.029, 5.189], [2.565, 6.469, 0.201], [2.002, 2.153, 8.554], [5.479, 9.474, 9.901], [7.671, 4.853, 10.176], [3.673, 3.034, 2.817], [3.542, 8.345, 8.498], [6.626, 6.962, 4.942], [0.053, 0.084, 7.876], [0.334, 1.207, 0.324], [4.443, 6.84, 1.815], [0.949, 1.619, 2.81], [1.307, 4.43, 2.727], [5.483, 2.066, 0.434], [10.222, 6.216, 1.09], [8.653, 5.439, 7.786], [1.167, 5.339, 5.164], [2.279, 10.045, 3.68], [6.183, 2.262, 3.219], [6.817, 3.828, 5.276], [8.798, 3.035, 1.638], [6.267, 4.739, 2.943], [8.758, 8.016, 6.819], [7.105, 0.043, 7.892], [10.079, 4.202, 9.798], [0.968, 4.71, 7.419], [4.136, 6.573, 6.393], [4.337, 7.945, 4.189], [3.056, 1.495, 1.075], [8.315, 8.063, 9.805], [1.922, 6.923, 3.081], [3.245, 9.088, 1.501], [4.587, 4.457, 0.577], [5.864, 5.34, 8.324], [3.007, 10.296, 7.027], [5.987, 7.004, 10.132], [7.707, 0.217, 0.43], [10.131, 10.304, 4.963], [1.436, 9.184, 9.969], [0.596, 7.083, 8.718], [4.714, 1.56, 8.318], [1.479, 7.774, 6.293], [9.679, 2.758, 7.373], [4.686, 1.703, 5.264], [5.01, 0.132, 2.888], [3.316, 4.487, 8.622], [8.452, 0.8, 2.866], [6.937, 8.137, 2.091], [8.682, 5.205, 2.672], [8.722, 2.101, 9.564], [5.319, 9.6, 5.812], [7.697, 1.367, 5.721]]}}, "run_times": ["melt and quench on the learned potential PET-MAD-S 1.6, 4 runs (97 to 100 atoms): 4,028 to 4,944 s each on 4 vCPUs (AMD EPYC, Intel Xeon).", "r²SCAN+rVV10 relaxation in VASP, 6 runs (97 to 100 atoms): 232 to 399 s each on 16 vCPUs (AMD EPYC, Intel Xeon).", "r²SCAN response to a field in VASP, 4 runs (97 to 100 atoms): 766 to 1,595 s each on 16 vCPUs (AMD EPYC, Intel Xeon).", "r²SCAN+rVV10 force constants in VASP, 4 runs (97 to 100 atoms): 550 to 874 s each on 16 vCPUs (AMD EPYC, Intel Xeon).", "r²SCAN+rVV10 elastic constants in VASP, 6 runs (97 to 100 atoms): 650 to 1,843 s each on 16 vCPUs (AMD EPYC, Intel Xeon).", "HSE06 levels in VASP, 4 runs (97 to 100 atoms): 132 to 432 s each on 16 vCPUs (AMD EPYC, Intel Xeon).", "r²SCAN optical spectrum in VASP, 4 runs (97 to 100 atoms): 400 to 809 s each on 16 vCPUs (AMD EPYC, Intel Xeon).", "melt and quench on the learned potential PET-MAD-S 1.6 (with VASP's single points, to correct its pressure), 2 runs (97 to 100 atoms): 3,298 to 6,639 s each on 4 vCPUs (AMD EPYC, Intel Xeon)."]}